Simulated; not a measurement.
{"reaction": "SnMe2(NMe2)2 → SnMe2(NMe2) + NMe2", "what": "Loss of NMe2 from bis(dimethylamido)dimethyltin as a radical, in the gas", "ligands": {"Me": "methyl", "NMe2": "dimethylamido"}, "about": "Each species is calculated as one uncharged molecule in vacuum, in its lowest form found, whatever its form in a real solid, liquid or vapour. Molecules are chosen to fill series, and some have never been made.", "series": ["Loss of NMe2 from MMe2(NMe2)2 as a radical, in the gas", "Loss of X from SnMe2X2 as a radical, in the gas", "Loss of NMe2 from Sn(NMe2)2Z2 as a radical, in the gas", "Loss of NMe2 from Sn(NMe2)ₙMe₄₋ₙ as a radical, in the gas"], "method": {"program": "The DFT code, in Gaussian basis sets, with all electrons and scalar relativity (X2C).", "structures": "Shapes, conformers and spins were searched with the learned potential OrbMol-v2. The lowest few of each spin were then relaxed in PBE0-D3(BJ), which also gave the harmonic vibrations. That used x2c-TZVPPall on C and H, and the energies' basis on other atoms.", "energies": "Single points on those structures, each with a search for lower electronic states, in x2c-TZVPPall (quadruple zeta from K on) with added diffuse functions, and with no counterpoise correction. Open shells are unrestricted, and so is a singlet where that lowers it. Each species has the spin that is lowest in ωB97M-V, which is the main method. ωB97M(2) is a double hybrid.", "CCSD(T)": "On restricted Hartree–Fock orbitals, in x2c-TZVPPall, plus MP2's change on going to x2c-QZVPPall with added diffuse functions. Hf to Hg instead have cc-pwCVTZ-PP and cc-pwCVQZ-PP, with core potentials. The valence is correlated, with any shells just under it, and the rest is frozen. It isn't extrapolated to a complete basis.", "thermal_terms": "An ideal gas at 1 bar, of rigid rotors with PBE0-D3(BJ)'s unscaled harmonic vibrations. The entropy of modes under about 100 cm⁻¹ is damped by Grimme's formula. Only one conformer counts, so entropies and free energies of floppy molecules are rough. All the methods share these terms, and the spin–orbit shift.", "charges_and_bond_orders": "Intrinsic charges and spin populations come from the DFT code's own form of intrinsic atomic orbitals, and bond orders are Wiberg–Mayer indices in similar orbitals.", "spin_orbit_coupling": "Its shift is that of self-consistent two-component PBE0, in a triple-zeta basis with spin–orbit core potentials on heavy atoms. A light degenerate radical has its first-order lowering instead, and a free F, Cl or Br atom has its hydride's shift plus that lowering (an atom's from the DFT code's built-in PBE atom)."}, "check_against_measurements": "This reaction counts as unchecked, as the check had too few cases like it. On 36 measured main-group bond enthalpies (nearly all to H, halogens or alkyls, and none of them to Ga or In), ωB97M-V is off by a mean of 10 kJ/mol (3.1%), and passes the marks that were set beforehand.", "check_of_the_search": "Of 139 random reactions that were searched again, with 2.5 times the effort and other random starts, 0 of 263 species and 2 of 32 saddles came out over 4 kJ/mol lower. The largest fall in a barrier was 41 kJ/mol (13%). The reaction enthalpies moved by a mean of 0.1 kJ/mol (0.04%). That leaves out 1 whose repeat hadn't ended.", "products_less_reactants": {"enthalpy_at_298_K_kJ_per_mol": {"ωB97M-V": 252.7, "PBE0-D3(BJ)": 234.7, "r²SCAN-D4": 214.5, "ωB97M(2)": 261.6, "CCSD(T)": 261.4}, "agreement": "The 5 values agree on its sign. They span 47 kJ/mol, or 19% of ωB97M-V's.", "its_parts_kJ_per_mol": {"ωB97M-V electronic energy": 264.7, "spin–orbit shift": -0.3, "PBE0-D3(BJ) zero-point energy": -13.4, "heating to 298 K": 1.7}, "PBE0-D3(BJ)_entropy_at_298_K_J_per_mol_K": 190, "ωB97M-V_Gibbs_energy_at_1_bar_kJ_per_mol": {"298 K": 196, "500 K": 156, "700 K": 117}, "D3(BJ)_dispersion's_part_of_PBE0's_value_kJ_per_mol": 17.4}, "the_broken_bond_in_PBE0-D3(BJ)": {"ligand": "NMe2", "distances_Å": {"Sn–N": 2.043}, "bond_order": 0.76, "relaxed_force_constant_N_per_m": 246, "ligand's_intrinsic_charge_e": -0.4, "ligand's_Bader_charge_e": -0.57, "electronic_energy_to_part_the_unrelaxed_fragments_kJ_per_mol": 258, "their_relaxation_afterwards_kJ_per_mol": {"the rest": -10, "the ligand": -2}}, "ceilings_on_the_rate": {"method": "A rough ceiling, as no path was searched: the equilibrium constant, times the rate at which the two products would rejoin if every collision of hard spheres 5 Å across did so, and at most kT/h. A barrier to rejoining, a change of spin or the need to line up makes the real rate lower, perhaps by powers of ten. It's the forward rate alone, in the high-pressure limit, so a small molecule at a reactor's pressure can be far slower, and a surface far faster. The rates aren't checked against measurements, and an error of 10 kJ/mol changes one 8-fold at 300 °C. The methods share their entropies, whose error can be tenfold too, and isn't in the spread.", "200 °C": {"log10_of_the_rate_per_s": {"ωB97M-V": -8.0, "PBE0-D3(BJ)": -6.1, "r²SCAN-D4": -3.8, "ωB97M(2)": -9.0, "CCSD(T)": -9.0}, "spread_across_methods_in_powers_of_ten": 5.2, "in_ωB97M-V": {"set_by": "the products' parting", "ΔH_kJ_per_mol": 251, "log10_of_the_prefactor_of_exp(−ΔH/RT)_per_s": 19.7}}, "300 °C": {"log10_of_the_rate_per_s": {"ωB97M-V": -3.2, "PBE0-D3(BJ)": -1.5, "r²SCAN-D4": 0.3, "ωB97M(2)": -4.0, "CCSD(T)": -4.0}, "spread_across_methods_in_powers_of_ten": 4.3, "in_ωB97M-V": {"set_by": "the products' parting", "ΔH_kJ_per_mol": 250, "log10_of_the_prefactor_of_exp(−ΔH/RT)_per_s": 19.6}}, "400 °C": {"log10_of_the_rate_per_s": {"ωB97M-V": 0.2, "PBE0-D3(BJ)": 1.6, "r²SCAN-D4": 3.2, "ωB97M(2)": -0.5, "CCSD(T)": -0.5}, "spread_across_methods_in_powers_of_ten": 3.7, "in_ωB97M-V": {"set_by": "the products' parting", "ΔH_kJ_per_mol": 249, "log10_of_the_prefactor_of_exp(−ΔH/RT)_per_s": 19.6}}}, "species": [{"species": "SnMe2(NMe2)2", "name": "bis(dimethylamido)dimethyltin", "formula": "C6H18N2Sn", "spin": "singlet", "starts_relaxed": {"by the learned potential": 32, "by DFT, until clearly higher": 3}, "in_PBE0-D3(BJ)": {"bonds_to_the_centre": [{"ligand": "Me", "count": 2, "distances_Å": {"Sn–C": 2.133}, "bond_order": 0.88, "relaxed_force_constant_N_per_m": 221, "ligand's_intrinsic_charge_e": -0.27}, {"ligand": "NMe2", "count": 2, "distances_Å": {"Sn–N": 2.043}, "bond_order": 0.76, "relaxed_force_constant_N_per_m": 246, "ligand's_intrinsic_charge_e": -0.4}], "angles_degrees": {"C–Sn–C": [117], "C–Sn–N": [107], "N–Sn–N": [112]}, "centre's_charge_e": {"intrinsic": 1.34, "Bader": 1.88}, "dipole_moment_D": 0.59, "highest_filled_level_eV": -5.46, "orbital_gap_eV": 5.11, "zero_point_energy_kJ_per_mol": 616.3, "entropy_at_298_K_J_per_mol_K": 521, "strongest_harmonic_infrared_bands_[cm⁻¹,km/mol]": [[994, 101], [1233, 145], [2938, 121], [2943, 278], [2999, 272]], "atoms_Å": "Sn 0.000 0.000 0.000; C -1.466 1.521 0.293; H -1.303 2.008 1.253; H -1.398 2.265 -0.501; H -2.466 1.088 0.286; C 2.038 0.544 0.313; H 2.270 1.435 -0.270; H 2.212 0.752 1.368; H 2.702 -0.261 -0.002; C 0.626 -2.441 1.660; N -0.416 -1.509 1.313; C -1.697 -2.157 1.191; H 0.414 -2.911 2.630; H 0.749 -3.258 0.929; H 1.588 -1.932 1.753; H -2.479 -1.433 0.946; H -1.982 -2.631 2.140; H -1.719 -2.945 0.420; C 0.634 -1.733 -2.357; N -0.180 -0.620 -1.938; C -1.487 -0.653 -2.541; H 0.202 -2.715 -2.099; H 0.773 -1.721 -3.447; H 1.628 -1.681 -1.906; H -1.407 -0.594 -3.636; H -2.055 -1.571 -2.312; H -2.088 0.199 -2.216"}}, {"species": "SnMe2(NMe2)", "name": "(dimethylamido)dimethyltin", "formula": "C4H12NSn", "spin": "doublet", "⟨S²⟩_in_ωB97M-V": 0.756, "starts_relaxed": {"by the learned potential": 24, "by DFT, until clearly higher": 1}, "in_PBE0-D3(BJ)": {"bonds_to_the_centre": [{"ligand": "Me", "count": 2, "distances_Å": {"Sn–C": 2.172}, "bond_order": 0.89, "relaxed_force_constant_N_per_m": 183, "ligand's_intrinsic_charge_e": -0.27}, {"ligand": "NMe2", "count": 1, "distances_Å": {"Sn–N": 2.056}, "bond_order": 0.93, "relaxed_force_constant_N_per_m": 234, "ligand's_intrinsic_charge_e": -0.28}], "angles_degrees": {"C–Sn–C": [108], "C–Sn–N": [102]}, "centre's_charge_e": {"intrinsic": 0.83, "Bader": 1.21}, "centre's_intrinsic_spin_population": 0.59, "dipole_moment_D": 0.28, "highest_filled_level_eV": -5.07, "orbital_gap_eV": 2.58, "zero_point_energy_kJ_per_mol": 400.1, "entropy_at_298_K_J_per_mol_K": 432, "strongest_harmonic_infrared_bands_[cm⁻¹,km/mol]": [[768, 50], [990, 70], [1233, 46], [2964, 284], [3009, 93]], "atoms_Å": "Sn 0.000 0.000 0.000; C 1.563 -0.912 1.200; H 2.083 -0.134 1.759; H 1.100 -1.612 1.897; H 2.283 -1.440 0.576; C -1.345 1.066 1.331; H -0.775 1.789 1.915; H -1.810 0.343 2.003; H -2.116 1.594 0.773; C -2.480 -1.449 -1.017; N -1.132 -1.627 -0.546; C -0.504 -2.790 -1.116; H -2.933 -0.562 -0.569; H -3.097 -2.313 -0.737; H -2.545 -1.348 -2.111; H -1.060 -3.696 -0.839; H 0.516 -2.903 -0.743; H -0.463 -2.762 -2.216"}}, {"species": "NMe2", "name": "dimethylaminyl radical", "formula": "C2H6N", "smiles": "C[N]C", "spin": "doublet", "⟨S²⟩_in_ωB97M-V": 0.754}], "run_times": ["search over shapes, conformers and spins, with the learned potential OrbMol-v2, 3 runs (9 to 27 atoms): 11 to 375 s each on 4 vCPUs (AMD EPYC).", "PBE0-D3(BJ) relaxations and vibrations, in the DFT code (27 atoms): 362 s on 16 vCPUs (AMD EPYC).", "single points in four functionals, with PBE0's charges and bond orders, in the DFT code (27 atoms): 119 s on 16 vCPUs (AMD EPYC).", "PBE0-D3(BJ) relaxations and vibrations, in the DFT code (18 atoms): 273 s on 8 vCPUs (AMD EPYC).", "single points in four functionals, with PBE0's charges and bond orders, in the DFT code (18 atoms): 120 s on 8 vCPUs (AMD EPYC).", "PBE0-D3(BJ) relaxations and vibrations, in the DFT code (9 atoms): 16 s on 4 vCPUs (AMD EPYC).", "single points in four functionals, with PBE0's charges and bond orders, in the DFT code (9 atoms): 31 s on 4 vCPUs (AMD EPYC).", "PBE0 single points without and with spin–orbit coupling, in the DFT code (27 atoms): 22 s on 8 vCPUs (AMD EPYC).", "CCSD(T) in a triple-zeta basis, and MP2 in a quadruple-zeta one, in the DFT code (27 atoms): 32 s on one H200.", "PBE0 single points without and with spin–orbit coupling, in the DFT code, 2 runs (9 to 18 atoms): 23 to 75 s each on 4 vCPUs (AMD EPYC).", "CCSD(T) in a triple-zeta basis, and MP2 in a quadruple-zeta one, in the DFT code, in which at least one calculation stopped for want of memory (18 atoms): 105 s on 16 vCPUs (AMD EPYC).", "CCSD(T) in a triple-zeta basis, and MP2 in a quadruple-zeta one, in the DFT code (18 atoms): 746 s on 32 vCPUs (AMD EPYC).", "CCSD(T) in a triple-zeta basis, and MP2 in a quadruple-zeta one, in the DFT code (9 atoms): 28 s on 8 vCPUs (AMD EPYC).", "PBE0-D3(BJ) single points of the two unrelaxed fragments, in the DFT code (18 atoms): 12 s on 8 vCPUs (AMD EPYC)."]}